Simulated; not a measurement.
{"formula": "SrFeO3", "space_group": "Pm-3m", "property": "surface energy and work function", "of": {"face": "(1 0 0)", "terminations": ["SrO, with FeO2 at 1.92 Å beneath it as cut", "FeO2, with SrO at 1.91 Å beneath it as cut"]}, "method": {"name": "r²SCAN on a slab", "program": "dft", "known_error": "In our r²SCAN tests on four faces of Fe and Ni, work functions were 0.25 to 1.0 eV too low, and Fe's mean surface energy matched measurement; other magnets' are untested."}, "notes": ["The slab was started in the crystal's magnetic order, and no other was tried at the face.", "The surface stress is rough: in our test on one face of a metal, it went from 0.8 to 1.9 N/m with the mesh and the thickness.", "The moments are sizes, for each element's outermost atoms, however deep those lie. Each is within a sphere whose radius is about 0.4 of its atom's shortest bond, so a change in that bond at the face changes the value by that alone.", "The cut breaks 27.3 Sr–O (2.71 Å) and 6.8 Fe–O (1.91 Å) bonds per nm², for the two new faces together.", "The slab's two sides differ, so its energy and stress are their means, and any pair of numbers is in the order of the terminations.", "The slab's atoms weren't shaken in DFT, so any distortion that orders the orbitals at the face may have been missed. In our tests with a U on six faces whose ions have a choice of orbitals, shaking lowered two surface energies, by 12 and 23%.", "The slab is bare and stoichiometric. A learned potential (PET-OMat) chose its cut and starting positions, from which r²SCAN relaxed it, with its middle held. A reconstruction may have been missed, and no other thickness was tried.", "The remaining notes are on the crystal's structure and ground state.", "Without a U, r²SCAN can turn an insulating oxide or halide with moments into a metal.", "r²SCAN can give a metal moments that are too large, or that the real one lacks, and can choose the wrong order."], "caution": "Some of these results are doubtful; see the notes after them.", "values": {"mean_surface_energy_J_per_m2": 1.19, "work_function_eV": [2.74, 5.98], "mean_tensile_surface_stress_averaged_over_directions_N_per_m": 2.4, "outer_atoms_move_out_from_slab_middle_A": [{"Sr": -0.19, "O": 0.01}, {"Fe": -0.04, "O": 0.01}], "moment_within_spheres_of_topmost_atoms_μB": [{"Fe": 3.11}, {"Fe": 3.32}], "their_moment_within_spheres_in_the_crystal_μB": [{"Fe": 3.21}, {"Fe": 3.21}]}, "structure": {"cell": {"a": 3.829}, "sites": [["Sr", "1a", 0, 0, 0], ["Fe", "1b", 0.5, 0.5, 0.5], ["O", "3c", 0, 0.5, 0.5]], "relaxed_in": "r²SCAN", "starting_structure": "a calculated one from the Materials Project", "slab": {"atoms": 15, "thickness_A": 11.5, "surface_cell": {"a": 3.83, "b": 3.83, "gamma": 90.0}}}, "ground_state": {"method": "r²SCAN", "program": "dft", "energy_above_hull_meV_per_atom": 0, "magnetic_order": "ferromagnetic"}, "notes_on_the_results": {"notes": ["In r²SCAN+U (U = 2.5 eV on Fe) the crystal is a metal. Here it's relaxed and cut without the U, which our slabs keep only for closed shells, or for magnets with a clear gap. The slab's d or f electrons may still have settled in other orbitals than the crystal's, which isn't checked directly.", "The remaining notes are on the crystal's structure and ground state.", "Learned potentials relaxed some other structures of this formula and put them higher, and DFT didn't calculate them, so one may still be lower."]}, "run_times": {"this_property": ["The learned potential PET-OMat, first guess at the structure, which DFT may not use (5 atoms): 11 s on 4 vCPUs (AMD EPYC).", "The learned potential PET-OMat, screening and relaxations of candidate slabs, 3 runs (at most 96 atoms): from 40 s (1 face) to 1.7 min (7 faces) on 16 vCPUs, summing to 3.4 min.", "r²SCAN relaxation in a fixed cell, 2 runs (spin-polarised, cell with vacuum): 32 s (15 atoms, 100 k-points, 5 steps) and 8.0 min (60 atoms, 25 k-points, 11 steps) on 16 vCPUs (Intel Xeon).", "r²SCAN single point, 2 runs (spin-polarised, cell with vacuum): 24 s (15 atoms, 225 k-points) and 7.3 min (60 atoms, 56 k-points) on 16 vCPUs (Intel Xeon).", "r²SCAN single point, 3 runs (spin-polarised): from 41 s (5 atoms, 3,825 k-points) to 4.1 min (40 atoms, 80 k-points, cell with vacuum) on 4 vCPUs, summing to 6.1 min.", "r²SCAN single point (10 atoms, 2,128 k-points, spin-polarised): 2.2 min on 16 vCPUs (Intel Xeon Platinum 8488C).", "r²SCAN relaxation in a fixed cell (40 atoms, 35 k-points, spin-polarised, cell with vacuum, 6 steps): 5 s on one H100 GPU.", "Together these used 6.2 vCPU-hours and 5 s of an H100.", "These runs were for 3 cuts of its faces together."]}}